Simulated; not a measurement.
{"formula": "Ti10GeBi6", "space_group": "P-31m", "property": "magnetic ground state among collinear orders", "method": {"name": "r²SCAN", "program": "dft", "known_error": "On metals with no moment on V to Ni or in an f shell in our tests, it told rightly whether a magnet has a net moment or is an antiferromagnet in 4 of 7, gave moments to 7 of 18 that have no magnetic order, and made weak magnets' moments several times too large. Its competing phases and elements may have used any of our builds. Put on one zero, their energies agreed within 0.13 meV per atom in nine of ten, but about one magnetic run in fifty ended in another state."}, "notes": ["The moments are spins alone, and a site's is that within a sphere whose radius is about 0.4 of its atom's shortest bond.", "A label such as Ti1 counts that element's sites, in the structure's order.", "The values with spin–orbit coupling rest on a further run, with no atom moved and the spins started along c. All the others leave it out."], "caution": "Some of these results are doubtful; see the notes after them.", "structure": {"cell": {"a": 8.296, "c": 5.609}, "sites": [["Ti", "2c", "1/3", "2/3", 0], ["Ti", "2d", "1/3", "2/3", 0.5], ["Ti", "6k", 0.2531, 0, 0.2658], ["Ge", "1a", 0, 0, 0], ["Bi", "6k", 0.388, 0, 0.7513]], "relaxed_in": "r²SCAN", "starting_structure": "a calculated one from the Alexandria database"}, "values": {"magnetic_order": "ferrimagnetic", "kind_of_order_is_decided_in_this_method": false, "net_moment_μB_per_formula_unit": 0.45, "magnetisation_T": 0.016, "site_moments_μB": {"Ti1": -0.24, "Ti2": 0.24, "Ti3": 0.06}, "spin_polarisation_at_fermi_level_percent": -10, "with_spin_orbit": {"sizes_of_spin_moments_μB": {"Ti": {"from": 0.04, "to": 0.21}}, "net_spin_moment_μB_per_formula_unit": 0.3}, "without_it_on_the_same_k_points": {"sizes_of_spin_moments_μB": {"Ti": {"from": 0.04, "to": 0.17}}, "net_spin_moment_μB_per_formula_unit": 0.27}, "list_of_orders": [{"order": "the ground state's order (spins opposed in all of the Ti1–Ti2 pairs at 2.80 Å)", "energy_meV_per_magnetic_atom": 0}, {"order": "no moments", "energy_meV_per_magnetic_atom": 0.9}]}, "ground_state": {"method": "r²SCAN", "program": "dft", "energy_above_hull_meV_per_atom": 69}, "notes_on_the_results": {"notes": ["By their coarse meshes of k-points, the list's energies can be several meV off.", "The polarisation is averaged over about 0.1 eV, and is negative since it favours the minority spin.", "The magnetic order is undecided, since the lowest states are too close to rank with confidence. One of them has no moments, and the values are for another. Spins are opposed in all of the Ti1–Ti2 pairs at 2.80 Å. DFT often gives a metal weak moments that the real one lacks, so this one's may not be real.", "This is the lowest state found from 19 collinear starts. The list's distances and energies, per magnetic atom, are from rougher runs with fewer k-points, on the structure relaxed from parallel spins. Some spins of a parallel start turned over by themselves, so there is no relaxed parallel state to compare with. The atoms that count as magnetic here are 2/5 of the Ti."]}}